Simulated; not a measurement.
{"formula": "TiNb3O6", "space_group": "R-3", "property": "point defect", "of": {"defect": "Cl on O's site", "site": ["O", "18f", 0.0759, 0.237, 0.1664]}, "method": {"name": "HSE06 supercell at one k-point, with the atoms held where r²SCAN left them after a search in PBEsol, and corrected for its size", "program": "VASP 6.6.1, with our DFT code for the band gap and the permittivities, and pydefect 0.10.1 for the correction", "known_error": "Twenty donors' levels were 0.13 eV from measured ones on average, but the eight deeper than 0.1 eV were 0.3 off and the worst 1.2."}, "notes": ["Only the nearest neighbours are listed, so longer bonds may be left out."], "caution": "Some of these results are doubtful; see the notes after them.", "values": {"host_band_gap_eV": 1.36, "stable_charges": [1, 0], "transition_levels": [{"charges": "+1/0", "above_valence_band_eV": 1.01, "below_conduction_band_eV": 0.35}]}, "structure": {"cell": {"a": 7.924, "c": 14.418}, "sites": [["Ti", "6c", 0, 0, 0.2264], ["Nb", "18f", 0.0215, 0.2172, 0.4222], ["O", "18f", 0.0273, 0.2068, 0.6731], ["O", "18f", 0.0759, 0.237, 0.1664]], "relaxed_in": "r²SCAN", "starting_structure": "a calculated one from the Materials Project"}, "ground_state": {"method": "r²SCAN", "program": "our DFT code", "energy_above_hull_meV_per_atom": 0, "magnetic_order": "none"}, "notes_on_the_results": {"notes": ["Charges from +1 to −1 were calculated, in a supercell of 80 atoms whose images lie 10.3 Å apart. There, at one mean-value k-point, away from Γ, VASP relaxed ten defect structures with PBEsol, and then, with r²SCAN, the best at each charge that the defect held. A relaxation stops, often at its first step in the second functional, once it is predicted to gain under 4 meV more in the first or 8 meV in the second, and that gain is counted. One that runs out of steps may have up to 50 meV left. The size correction (after Kumagai and Oba) uses a static permittivity of 17 to 25 by axis. Of two sites it is on the one that is lowest at a charge of +1, by 0.05 eV in PBEsol. Its other charges were started only there, and on another site its levels may differ.", "VASP then ran HSE06 on three of the defect's structures and on the perfect cell, with the atoms held. Those are the states that were stable in r²SCAN or might become so, and the hybrid hasn't tested any other charge. The valence-band top is the perfect cell's highest level, moved by r²SCAN's step from its k-point to the true top, and the gap of 1.4 eV is HSE06's by our DFT code.", "A carrier is widely spread in the hybrid. In so small a cell its exchange with itself and the size correction then make its level too deep, so that isn't settled.", "A charge of −1 isn't counted, since its last carriers are probably the band's own, which only so small a cell holds near the defect.", "As the Fermi level rises through the gap, the defect's charge seems to go from +1 to 0, then −1. (+1/0) lies 1.01 eV above the valence-band top and 0.35 eV below the conduction-band bottom. (0/−1) isn't settled, and came out 1.26 eV above the valence-band top and 0.10 eV below the conduction-band bottom.", "Counting from the valence-band top, the study from r²SCAN's energies, in the same gap, has (+1/0) at 1.26 eV.", "At a charge of +1, it has 1 Ti at 2.35 Å, 2 Nb at 2.37 to 2.66 Å and 2 O at 2.72 to 2.82 Å, where O had 1 Ti at 1.87 Å, 2 Nb at 2.05 to 2.11 Å and 2 O at 2.88 Å, and lies 0.7 Å off the site. At a charge of 0, with one unpaired electron and 63% of the atoms' spin on one Ti, it has 1 Ti at 2.36 Å, 2 Nb at 2.38 to 2.70 Å and 3 O at 2.67 to 2.85 Å, where O had 1 Ti at 1.87 Å, 2 Nb at 2.05 to 2.11 Å and 1 O at 2.88 Å, and lies 0.8 Å off the site. At a charge of −1, it has 1 Ti at 2.38 Å, 2 Nb at 2.40 to 2.74 Å and 3 O at 2.63 to 2.86 Å, where O had 1 Ti at 1.87 Å, 2 Nb at 2.05 to 2.11 Å and 1 O at 2.88 Å, and lies 0.9 Å off the site.", "At a charge of 0, HSE06 leaves a force of 1.4 eV/Å, net of any in the perfect cell, on an atom, so that state might gain up to some tenths of an eV by relaxing. At a charge of −1 a carrier has a wide orbital, which in so small a cell gains up to 0.13 eV too much by exchange with itself, so it may be bound that much less.", "The remaining notes are on the crystal's structure and ground state.", "At its size, the gap in r²SCAN is typically 20 to 40% too narrow, by our tests, and can be under half the real one."]}, "run_times": {"this_property": ["Our DFT code, r²SCAN single point (20 atoms, 50 k-points): 8 s on 4 vCPUs (AMD EPYC).", "Our DFT code, HSE06 single point (20 atoms, 4×4×4 k-mesh): 51 s on 16 vCPUs (AMD EPYC).", "Our DFT code, r²SCAN single point with band energies (20 atoms, 80 k-points, bands at 4 k-points): 9 s on 4 vCPUs (AMD EPYC).", "Our DFT code, r²SCAN DFPT Γ-point phonons, permittivity and Born charges with their ground state (20 atoms, 80 k-points, 80-point k-mesh for the density and further k-points of its own for the field's response): 44 s on 16 vCPUs (AMD EPYC).", "pydefect, finite-size charge corrections, 11 runs: 2 to 3 s each on 4 vCPUs, summing to 25 s.", "Its runs, timed or not, include those on the perfect crystal, and the semilocal search for the defect's structures."]}}